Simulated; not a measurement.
{"material": "amorphous SiO₂/largely crystalline HfO₂ with an oxide layer of 75% Dy and 25% Al", "family": "dipole layers between amorphous silica and largely crystalline hafnia", "design": {"dopant": "Dy", "codopant": "Al", "share": 25}, "added_cations_1e14_per_cm2": {"Al": 1.81, "Dy": 5.44}, "method": "Learned potentials made this structure. NEP89 quenched the two films, and PET-MAD relaxed them, and then, with every mass set to 25 u, melted the middle of the stack at 5000 K, held it at 3200 K for 4.5 ps, cooled it to 1400 K in 9 ps and then to 100 K, and relaxed it. r²SCAN in our DFT code at 500 eV (PAW, Γ point, dipole correction) then relaxed it for up to 12 steps, towards 0.12 eV/Å. Atoms tagged 0 stayed where the potentials put them, and those tagged 2 moved as one body. The undoped stacks' and crystalline oxides' values were calculated beforehand in our DFT code, with the same PAW files. A threshold shift is the vacuum step of a blank, which is the same stack with a layer of HfO₂, less this stack's. The learned potential is poor for open 4f shells, so it melted Y in place of Dy, and only the DFT relaxation tells the two apart. There Dy is trivalent, with its 4f electrons held in the core, so their levels are left out of the gap.", "check_against_measurements": "This method missed its check: for six elements, differences between mean shifts were 0.32 V off, where 0.25 was allowed and predicting no change gives 0.44. That supports a large change's direction, and not its size. The other quantities are unchecked. Measured with Al alone, in other stacks: +40 mV for each 10¹⁴/cm² (Suarez-Segovia et al., IEEE Electron Device Letters), and +0.12 V for 0.56 nm of its oxide (Zheng et al., IEEE Transactions on Electron Devices, 2022). Measured with Dy alone, in other stacks: about −0.25 V from a 1 nm cap, of which an unknown share reached the interface (Van Elshocht et al., Journal of Vacuum Science and Technology B 27, 209, 2009).", "limits": "There is no silicon channel, gate metal or fixed charge, and the layer was put at the interface by hand. The potentials have no explicit long-range electrostatics. PET-MAD's energies favour large dipoles more than r²SCAN's do, so it probably exaggerates differences between layers. The slab's free faces can set its gap. The melt's height is fixed by an assumed volume for each oxide, which the added thickness mostly repeats.", "note": "This is one small glass. Its step scatters from glass to glass by 0.6 to 1.2 V, depending on the layer, so only the mean of many is a prediction. A state's shares are as our DFT code divides it among the atoms, and another division would give other shares.", "caution": "Some of these results are doubtful; see the notes after them.", "zero_of_the_shifts": "The blank only adds HfO₂ to HfO₂, which should shift nothing, yet its vacuum step lies 0.26 ± 0.05 V from that of the stack with no layer, for an unknown cause. So the zero of these shifts is unsure by about that much, and those from the blank were mostly more negative than the measured ones.", "threshold_shift_of_all_cells_V": {"mean": -0.287, "standard_error": 0.082, "cells": 128, "mean_from_the_stack_with_no_layer": -0.023}, "r2SCAN": {"vacuum_step_hafnia_less_silica_eV": -2.544, "slab_gap_eV": 3.311, "highest_filled_state_shares": {"O": 0.96, "Si": 0.04, "Hf": 0.0, "Al": 0.0, "Dy": 0.01}, "lowest_empty_state_shares": {"O": 0.41, "Si": 0.0, "Hf": 0.59, "Al": 0.0, "Dy": 0.0}, "threshold_shift_V": 1.66, "largest_force_left_eV_per_angstrom": 0.717, "dopants": {"Al": {"effective_coordination_number": 3.9, "oxygen_bond_angstrom": 1.763, "share_of_its_oxygens_on_Si": 0.12, "share_of_its_oxygens_on_Hf": 0.62}, "Dy": {"effective_coordination_number": 4.82, "oxygen_bond_angstrom": 2.242, "share_of_its_oxygens_on_Si": 0.33, "share_of_its_oxygens_on_Hf": 0.62}}, "Si_O_Si_bridges": 44, "oxygens_on_one_Si": 8, "O_O_bonds": 0}, "structure_from_the_learned_potentials": {"cell_angstrom": [10.5, 10.5, 29.0], "elements": "O Si O O O O Si O O O Si O O Si O O Si Si Si O O Si O O O Si Si O Si O O O Si O O Si Si O O Si O Si O Si O O O O Si Si O O Si O O Si O O Si O O O O O O O Si O O O Si O O O Hf O O O O O Hf O O Hf O O Hf O O O Hf O O O Hf O O O Hf O Hf O O O O O O O O O O O Hf O O Hf Hf Hf O O Hf O O Hf Hf Hf Hf Hf Hf Hf O O O Hf Hf Hf O O O O O O Hf O O O O Al O O Dy Dy Dy O O O Dy O O Al Dy O O Dy", "tags": "01001000101100110111010010110011010010011000100000010010000101110110111111221222111211221221211221211122211212222211212222212122211111112111121211111111111111111111", "positions_angstrom": [[7.891, 5.193, 6.401], [8.608, 1.982, 11.262], [6.822, 0.282, 8.131], [1.609, 0.13, 8.081], [1.701, 2.177, 10.257], [0.536, 1.276, 5.96], [8.693, 3.921, 7.065], [8.406, 7.182, 8.102], [3.52, 8.901, 11.936], [0.491, 7.145, 7.994], [8.803, 4.73, 10.172], [7.872, 1.759, 9.867], [2.058, 3.404, 5.451], [9.74, 7.282, 9.041], [9.698, 6.104, 10.17], [7.039, 8.917, 10.074], [4.563, 2.6, 8.34], [2.169, 8.382, 11.158], [1.261, 6.685, 13.565], [7.284, 5.112, 10.601], [5.439, 8.671, 7.834], [10.255, 10.172, 10.398], [3.94, 5.146, 5.312], [1.858, 6.798, 5.722], [2.484, 4.878, 9.699], [4.308, 0.776, 6.011], [5.904, 5.754, 11.146], [1.253, 9.716, 10.898], [6.03, 9.64, 8.984], [7.02, 7.79, 5.928], [3.7, 8.776, 15.306], [4.136, 1.025, 12.228], [7.302, 1.797, 8.397], [9.731, 8.759, 9.76], [4.41, 7.724, 5.566], [0.564, 7.515, 6.398], [7.027, 8.627, 11.696], [9.622, 7.086, 5.77], [4.414, 2.258, 5.262], [2.708, 3.453, 10.529], [9.469, 0.581, 11.557], [1.221, 1.483, 8.884], [6.127, 2.892, 8.437], [3.434, 6.524, 6.048], [5.288, 4.991, 12.414], [3.928, 3.719, 7.385], [5.436, 10.142, 5.654], [4.317, 1.161, 7.602], [8.194, 6.815, 6.522], [3.628, 3.622, 5.796], [8.135, 2.38, 7.113], [0.104, 5.548, 13.643], [0.884, 2.815, 6.38], [3.536, 6.479, 7.658], [10.257, 0.88, 9.282], [1.424, 10.497, 6.459], [8.848, 4.271, 8.626], [2.868, 0.084, 5.723], [5.616, 8.594, 6.217], [9.332, 3.476, 11.093], [0.703, 9.109, 6.141], [6.187, 7.205, 11.885], [2.853, 3.663, 12.084], [4.852, 10.19, 9.986], [10.112, 3.799, 6.292], [4.079, 2.812, 9.855], [3.362, 6.193, 9.264], [1.507, 2.741, 7.896], [4.857, 6.004, 9.923], [8.348, 8.586, 12.569], [4.577, 10.154, 11.616], [2.667, 7.555, 9.853], [7.049, 8.762, 15.78], [6.364, 5.809, 20.082], [10.106, 0.622, 22.208], [8.358, 10.006, 21.922], [1.123, 2.144, 17.943], [6.606, 9.684, 23.733], [8.357, 7.282, 21.729], [8.353, 2.033, 21.722], [9.485, 4.989, 15.141], [5.12, 4.55, 17.87], [0.282, 10.114, 15.919], [4.855, 8.537, 23.311], [7.892, 10.473, 19.321], [2.607, 10.223, 17.528], [1.354, 8.538, 23.314], [1.354, 4.76, 21.924], [2.783, 0.684, 20.023], [4.855, 10.007, 21.919], [8.354, 3.284, 23.308], [1.443, 7.66, 17.662], [8.356, 4.758, 21.922], [5.375, 7.81, 17.709], [8.36, 8.638, 19.867], [3.106, 1.991, 23.678], [3.11, 7.243, 23.686], [0.362, 3.866, 16.004], [6.605, 5.871, 22.213], [10.062, 6.015, 20.097], [8.41, 1.861, 19.381], [6.367, 8.642, 20.215], [4.853, 4.759, 21.923], [6.602, 7.243, 23.681], [6.604, 1.992, 23.676], [7.981, 4.919, 17.275], [8.119, 7.175, 18.532], [4.851, 7.284, 21.726], [10.451, 8.719, 19.717], [4.853, 2.033, 21.722], [10.101, 1.99, 23.681], [1.354, 10.008, 21.921], [3.104, 0.622, 22.207], [1.352, 7.286, 21.732], [0.741, 7.921, 14.545], [8.276, 5.174, 19.23], [8.356, 8.536, 23.312], [1.644, 9.728, 19.318], [3.104, 9.684, 23.734], [1.351, 2.035, 21.724], [4.854, 3.284, 23.308], [10.107, 9.683, 23.737], [10.102, 7.241, 23.69], [3.367, 1.608, 18.017], [10.104, 5.874, 22.216], [1.013, 2.848, 19.794], [1.353, 3.286, 23.31], [6.607, 0.621, 22.206], [3.104, 5.874, 22.215], [7.046, 6.893, 16.615], [5.223, 1.206, 17.529], [1.406, 4.782, 18.514], [10.324, 1.075, 20.053], [4.922, 4.157, 19.687], [4.903, 7.533, 19.63], [1.414, 6.621, 19.375], [6.604, 4.432, 23.736], [3.398, 5.85, 20.062], [5.943, 2.33, 14.749], [6.883, 3.287, 19.514], [3.219, 3.077, 19.498], [10.104, 4.431, 23.738], [1.797, 8.806, 16.052], [3.103, 4.432, 23.738], [8.321, 2.016, 17.426], [2.71, 6.227, 14.084], [5.879, 6.025, 15.321], [1.682, 3.747, 17.104], [7.46, 2.134, 12.387], [3.13, 2.952, 16.575], [9.023, 8.972, 14.596], [4.669, 2.928, 12.945], [9.915, 1.661, 16.066], [8.785, 6.818, 15.528], [8.454, 3.341, 14.843], [9.63, 3.564, 19.564], [5.26, 9.665, 16.545], [1.362, 7.338, 12.078], [2.956, 8.331, 19.73], [7.547, 1.98, 14.107], [6.416, 3.195, 16.748], [8.519, 0.66, 14.701], [5.95, 9.662, 12.375], [4.659, 6.97, 13.866]]}, "structure_after_r2SCAN": {"cell_angstrom": [10.5, 10.5, 29.0], "elements": "O Si O O O O Si O O O Si O O Si O O Si Si Si O O Si O O O Si Si O Si O O O Si O O Si Si O O Si O Si O Si O O O O Si Si O O Si O O Si O O Si O O O O O O O Si O O O Si O O O Hf O O O O O Hf O O Hf O O Hf O O O Hf O O O Hf O O O Hf O Hf O O O O O O O O O O O Hf O O Hf Hf Hf O O Hf O O Hf Hf Hf Hf Hf Hf Hf O O O Hf Hf Hf O O O O O O Hf O O O O Al O O Dy Dy Dy O O O Dy O O Al Dy O O Dy", "tags": "01001000101100110111010010110011010010011000100000010010000101110110111111221222111211221221211221211122211212222211212222212122211111112111121211111111111111111111", "positions_angstrom": [[7.891, 5.193, 6.401], [8.669, 1.98, 11.216], [6.822, 0.282, 8.131], [1.609, 0.13, 8.081], [1.687, 2.182, 10.26], [0.536, 1.276, 5.96], [8.693, 3.921, 7.065], [8.406, 7.182, 8.102], [3.546, 9.019, 11.896], [0.491, 7.145, 7.994], [8.843, 4.718, 10.166], [7.923, 1.739, 9.836], [2.058, 3.404, 5.451], [9.74, 7.282, 9.041], [9.708, 6.11, 10.173], [7.012, 8.863, 10.035], [4.563, 2.6, 8.34], [2.275, 8.447, 11.026], [1.334, 7.035, 13.485], [7.328, 5.054, 10.628], [5.439, 8.671, 7.834], [10.271, 10.166, 10.35], [3.94, 5.146, 5.312], [1.858, 6.798, 5.722], [2.491, 4.911, 9.726], [4.308, 0.776, 6.011], [5.918, 5.624, 11.159], [1.288, 9.728, 10.813], [6.03, 9.64, 8.984], [7.02, 7.79, 5.928], [4.022, 9.321, 14.864], [4.284, 1.098, 12.348], [7.302, 1.797, 8.397], [9.725, 8.762, 9.741], [4.41, 7.724, 5.566], [0.564, 7.515, 6.398], [7.029, 8.543, 11.63], [9.622, 7.086, 5.77], [4.414, 2.258, 5.262], [2.701, 3.461, 10.524], [9.522, 0.56, 11.538], [1.221, 1.483, 8.884], [6.127, 2.892, 8.437], [3.434, 6.524, 6.048], [5.321, 4.824, 12.405], [3.928, 3.719, 7.385], [5.436, 10.142, 5.654], [4.317, 1.161, 7.602], [8.194, 6.815, 6.522], [3.628, 3.622, 5.796], [8.135, 2.38, 7.113], [0.179, 5.935, 13.599], [0.884, 2.815, 6.38], [3.536, 6.479, 7.658], [10.25, 0.886, 9.254], [1.424, 10.497, 6.459], [8.848, 4.271, 8.626], [2.868, 0.084, 5.723], [5.616, 8.594, 6.217], [9.422, 3.46, 11.055], [0.703, 9.109, 6.141], [6.198, 7.12, 11.837], [2.799, 3.653, 12.094], [4.923, 10.282, 10.02], [10.112, 3.799, 6.292], [4.049, 2.806, 9.843], [3.417, 6.183, 9.252], [1.507, 2.741, 7.896], [4.893, 5.91, 9.921], [8.392, 8.586, 12.412], [4.65, 10.247, 11.64], [2.847, 7.64, 9.758], [7.395, 9.416, 15.47], [6.626, 6.271, 19.622], [10.387, 1.072, 21.752], [8.64, 10.456, 21.465], [1.432, 2.621, 17.523], [6.888, 10.134, 23.277], [8.638, 7.732, 21.273], [8.635, 2.482, 21.266], [9.428, 5.379, 15.01], [5.356, 4.96, 17.387], [0.63, 10.503, 15.776], [5.136, 8.986, 22.854], [8.057, 10.991, 18.996], [3.0, 10.701, 17.043], [1.636, 8.988, 22.858], [1.636, 5.209, 21.468], [3.018, 1.155, 19.538], [5.136, 10.457, 21.462], [8.636, 3.733, 22.852], [1.758, 8.141, 17.246], [8.637, 5.207, 21.466], [5.633, 8.576, 17.319], [8.616, 9.152, 19.468], [3.388, 2.441, 23.221], [3.391, 7.692, 23.23], [0.438, 4.244, 15.679], [6.887, 6.321, 21.756], [10.358, 6.485, 19.656], [8.718, 2.33, 19.002], [6.677, 9.058, 19.894], [5.134, 5.208, 21.466], [6.883, 7.693, 23.225], [6.886, 2.441, 23.219], [8.325, 5.356, 16.886], [8.365, 7.656, 18.154], [5.133, 7.733, 21.27], [10.718, 9.185, 19.275], [5.134, 2.482, 21.266], [10.383, 2.44, 23.224], [1.636, 10.458, 21.465], [3.386, 1.072, 21.75], [1.633, 7.735, 21.275], [0.87, 8.504, 14.117], [8.575, 5.658, 18.825], [8.638, 8.985, 22.856], [1.88, 10.214, 18.778], [3.385, 10.134, 23.278], [1.633, 2.485, 21.268], [5.135, 3.733, 22.851], [10.388, 10.132, 23.281], [10.384, 7.69, 23.234], [3.623, 2.094, 17.601], [10.386, 6.323, 21.759], [1.32, 3.334, 19.359], [1.635, 3.735, 22.854], [6.888, 1.07, 21.75], [3.385, 6.323, 21.758], [7.256, 7.603, 16.282], [5.514, 1.778, 17.352], [1.698, 5.266, 18.025], [10.621, 1.515, 19.595], [5.196, 4.652, 19.214], [5.16, 8.093, 19.184], [1.71, 7.101, 18.936], [6.886, 4.881, 23.279], [3.701, 6.339, 19.598], [6.134, 2.143, 14.777], [7.184, 3.776, 19.019], [3.476, 3.572, 19.079], [10.386, 4.88, 23.282], [2.122, 9.207, 15.62], [3.384, 4.881, 23.281], [8.685, 2.404, 17.056], [2.724, 6.767, 14.288], [6.072, 6.723, 15.04], [1.909, 4.221, 16.603], [7.494, 2.148, 12.284], [3.313, 3.338, 15.976], [9.277, 9.406, 14.22], [4.46, 3.017, 13.215], [10.322, 2.011, 15.752], [8.988, 7.338, 15.24], [8.269, 3.814, 14.577], [9.936, 4.04, 19.179], [5.586, 10.493, 15.914], [1.583, 7.297, 11.9], [3.193, 8.837, 19.311], [7.685, 2.229, 13.978], [6.777, 3.532, 16.517], [8.937, 1.109, 14.41], [5.946, 9.54, 12.396], [4.683, 7.519, 13.69]]}, "notes_on_the_results": {"known_limit": "Where our DFT code holds a lanthanide's 4f shell in the core, it uses pslibrary's PAW files with an added f projector. That projector was set by agreement with VASP, so a repeat in VASP isn't wholly independent. "}, "run_times": ["melt and quench of 2 cells with the learned potential PET-MAD, 64 runs (164 atoms): 2,226 to 5,604 s each on 4 vCPUs (AMD EPYC, Intel Xeon).", "r²SCAN relaxation in our DFT code, 128 runs (164 atoms): 126 to 999 s each on 16 vCPUs (AMD EPYC, Intel Xeon).", "HSE06 single point in our DFT code, 4 runs (164 atoms): 630 to 1,630 s each on 16 vCPUs (AMD EPYC, Intel Xeon)."]}